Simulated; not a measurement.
{"formula": "Ca3La4Co2", "space_group": "C2/m", "property": "electric field gradients and quadrupole couplings", "method": {"name": "r²SCAN", "program": "dft", "known_error": "In our tests on 74 crystals, none a known magnet or with a U, 83 quadrupole couplings lay typically 10% from the measured ones, but small ones can be far off, and in four salts with nearly degenerate d orbitals Fe's Mössbauer splittings were mostly 1.6 to 3 times too large."}, "notes": ["The gradients are for atoms at rest. Vzz is the tensor's principal value of largest size. A coupling is the size of eQVzz/h, for the isotope's tabulated quadrupole moment Q (Stone, IAEA, INDC(NDS)-0833, 2021). A site's number counts its element's sites in the structure's order.", "The gradients are those of the magnetic state, whose order, uneven filling of the orbitals or slight distortion can give a site a gradient or an asymmetry that the structure's symmetry forbids. Where it makes a site's atoms differ, the largest is given. An NQR line leaves out the hyperfine field of that order, which would split it.", "The remaining notes are on the crystal's structure and ground state.", "r²SCAN puts the magnetic metals Cr, Fe and Co too low in energy beside many of their compounds, so one that has been made can seem unstable, most of all where that element is among its competing phases."], "caution": "Some of these results are doubtful; see the notes after them.", "structure": {"cell": {"a": 18.987, "b": 3.896, "c": 9.745, "beta": 116.62}, "sites": [["Ca", "2a", 0, 0, 0], ["Ca", "4i", 0.3613, 0, 0.1693], ["La", "4i", 0.0822, 0, 0.4449], ["La", "4i", 0.2842, 0, 0.6976], ["Co", "4i", 0.3251, 0, 0.431]], "relaxed_in": "r²SCAN", "starting_structure": "a calculated one from the Alexandria database"}, "values": {"sites": {"Ca1": {"Vzz_1e21_V_per_m2": -1.05, "asymmetry": 0.18, "isotope": "43Ca", "quadrupole_coupling_size_MHz": 1.03, "highest_NQR_line_MHz": 0.221}, "Ca2": {"Vzz_1e21_V_per_m2": -2.88, "asymmetry": 0.03, "isotope": "43Ca", "quadrupole_coupling_size_MHz": 2.84, "highest_NQR_line_MHz": 0.608}, "La1": {"Vzz_1e21_V_per_m2": -6.16, "asymmetry": 0.98, "isotope": "139La", "quadrupole_coupling_size_MHz": 30.7, "highest_NQR_line_MHz": 5.89}, "La2": {"Vzz_1e21_V_per_m2": -8.51, "asymmetry": 0.05, "isotope": "139La", "quadrupole_coupling_size_MHz": 42.4, "highest_NQR_line_MHz": 9.08}, "Co": {"Vzz_1e21_V_per_m2": -10.2, "asymmetry": 0.3, "Vzz_axis": "at 88° to its shortest bond (to La)", "isotope": "59Co", "quadrupole_coupling_size_MHz": 103, "highest_NQR_line_MHz": 21.9}}}, "ground_state": {"method": "r²SCAN", "program": "dft", "energy_above_hull_meV_per_atom": 98, "magnetic_order": "ferromagnetic", "kind_of_order_is_decided_in_this_method": false}, "notes_on_the_results": {"notes": ["By Löwdin's projections, Co's d orbitals hold 8.02 electrons, and dxy + dx²−y² − (dxz + dyz)/2 − dz² is −0.03, with z along the axis of Vzz. These counts move charge from anions to cations, so they compare only between sites with like neighbours, and to about 0.03 electron. A positive imbalance makes Vzz more positive, but uneven p orbitals, which aren't counted, often outweigh it.", "At Ca1, Ca2, La1 and La2, a coarser mesh of k-points may change the gradient by up to a quarter, or by 0.04 × 10²¹ V/m² where it is small.", "Where the asymmetry is near 1, Vzz's sign and axis say little.", "The remaining notes are on the crystal's structure and ground state.", "The magnetic order is undecided, since the lowest states are too close to rank with confidence. DFT often gives a metal weak moments that the real one lacks, so this one's may not be real."]}, "run_times": {"this_property": ["r²SCAN single point with electric field gradients, 2 runs (9 atoms, spin-polarised): 8.0 min (640 k-points) and 12 min (1,323 k-points) on 16 vCPUs (AMD EPYC).", "r²SCAN single point, 2 runs (9 atoms, 320 k-points, spin-polarised): 2.1 to 3.5 min each on 16 vCPUs (AMD EPYC).", "Together these used 6.7 vCPU-hours."]}}